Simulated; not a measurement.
{"formula": "K2Ti2O3Se2", "space_group": "C2/m", "property": "spin–orbit splittings at the band edges", "method": {"name": "r²SCAN with spin–orbit coupling", "program": "dft", "known_error": "In our tests on 11 semiconductors with no atom heavier than tellurium, r²SCAN's split-off energies were typically 5% under the measured ones (in Carrier and Wei, arXiv:cond-mat/0403409), while its gaps are usually too narrow, and its spin splittings have had only one test against measurement (Sakano et al., arXiv:1205.3005)."}, "notes": ["The bands, and so the gap, were made self-consistent with spin–orbit coupling, with no atom moved.", "The crystal has an inversion, which with time reversal keeps every level twofold, so no band's spins are split.", "Coordinates of k are in the reciprocal axes of the conventional cell.", "The remaining notes are on the crystal's structure and ground state.", "The gap in r²SCAN is typically 20 to 30% too narrow, by our tests."], "values": {"r²SCAN_gap_without_the_coupling_eV": 1.63, "r²SCAN_gap_with_the_coupling_eV": 1.63, "valence_top_at": "zone-boundary point k = (1, 0, −0.5)", "conduction_bottom_at": "zone-boundary point k = (0, 0, 0.5)", "valence_spin_splitting_meV": 0, "valence_spin_splitting_coefficient_α_eV_Å": 0, "conduction_spin_splitting_meV": 0, "conduction_spin_splitting_coefficient_α_eV_Å": 0}, "structure": {"cell": {"a": 11.498, "b": 3.844, "c": 8.314, "beta": 96.51}, "sites": [["K", "4i", 0.4129, 0, 0.6926], ["Ti", "4i", 0.1507, 0, 0.935], ["O", "2a", 0, 0, 0], ["O", "4i", 0.3204, 0, 0.0138], ["Se", "4i", 0.1349, 0, 0.6541]], "relaxed_in": "r²SCAN", "starting_structure": "a calculated one, made by putting other elements into a structure from the Materials Project or the Crystallography Open Database and relaxing it with the learned potential PET-OMat"}, "ground_state": {"method": "r²SCAN", "program": "dft", "energy_above_hull_meV_per_atom": 60, "magnetic_order": "none"}, "notes_on_the_results": {"notes": ["Without the coupling, neither edge is a threefold level that lies clear of the other bands, so no split-off energy is given."]}, "run_times": {"this_property": ["r²SCAN+SOC single point with band energies (9 atoms, 48 k-points, with a search for the band edges over many further k-points): 21 s on 16 vCPUs (Intel Xeon)."]}}